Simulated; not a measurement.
{"formula": "HfCuAs2", "space_group": "P4/nmm", "property": "optical response and colour of a metal", "method": {"name": "r²SCAN", "program": "dft", "known_error": "In our tests on 21 metals, its reflectance near 633 nm missed the measured one by 4 percentage points in the median, but by 19 to 28 in copper, TiN and AuAl₂, and in an earlier test by 38 in VN."}, "notes": ["The spectrum is that of independent particles, without local fields or spin–orbit coupling. The free electrons' damping isn't calculated, but taken as 0.1 eV. The transitions between bands are smeared by 0.1 eV, and their lifetimes, which would smooth peaks and dips, are left out.", "A reflectance is a flat surface's at normal incidence, and the colour is that of its mirror reflection in daylight. They and ε are means over polarisations. The film is free-standing and has that mean ε, and the sunlight is AM1.5G. The sphere is far smaller than the wavelength, and a value for a range is a mean over photon energy. The dip is the lowest clear local minimum from 390 to 750 nm, and its place is only rough.", "r²SCAN puts the filled d bands of Cu too high, so any transitions from them begin too low, in a true metal by some tenths of an eV.", "The lowest plasmon is taken as the first energy at which ε₁ rises through zero with an ε₂ under 2, or under 5 if that zero is sharp. The strongest peak of energy loss can lie far higher. Over 8 eV ε₁ often grazes zero, so the plasmon can be many eV wide, and another zero could have counted. Its energy hasn't been tested against measurement."], "structure": {"origin_choice": 2, "cell": {"a": 3.765, "c": 9.415}, "sites": [["Hf", "2c", 0.25, 0.25, 0.2811], ["Cu", "2a", 0.75, 0.25, 0], ["As", "2b", 0.75, 0.25, 0.5], ["As", "2c", 0.25, 0.25, 0.8222]], "relaxed_in": "r²SCAN", "starting_structure": "a calculated one from the Alexandria database"}, "values": {"unscreened_plasma_energy_of_free_electrons_eV": 4.7, "least_unscreened_plasma_energy_over_polarisations_eV": 2.52, "polarisation_of_plasmon_and_onset": "across c", "lowest_plasmon_eV": 18.61, "interband_onset_eV": null, "reflectance_percent": {"450 nm": 48, "550 nm": 51, "633 nm": 55, "650 nm": 55}, "permittivity_at_633_nm": {"ε1": 3.5, "ε2": 20}, "dip_in_reflectance": {"wavelength_nm": 410, "reflectance_percent": 44}, "interband_ε2": {"0.5 eV": 24, "0.75 eV": 17, "1 eV": 25, "1.25 eV": 30, "1.5 eV": 26, "2 eV": 20, "3 eV": 14, "5 eV": 10}, "colour_CIELAB": {"L*": 77, "a*": 2, "b*": 4, "C*": 4}, "sunlight_absorbed_by_an_opaque_piece_percent": 45, "daylight_through_a_10_nm_film_percent": 23, "width_of_hyperbolic_range_eV": 0.0, "absorption_of_a_small_sphere_in_water_um2_per_um3": {"400 to 700 nm": 13, "700 to 1350 nm": 4.3}, "mean_interband_ε2_from_800_to_2500_nm": 24}, "ground_state": {"method": "r²SCAN", "program": "dft", "energy_above_hull_meV_per_atom": 79, "magnetic_order": "none"}, "notes_on_the_results": {"notes": ["The free electrons' plasma energy is 4.70 eV (5.5 across c and 2.5 along c). The plasmon is given for light polarised across c, where the crystal conducts best. That polarisation's ε₁ first rises through zero at 0.94 eV, but with an ε₂ of 30 that is too damped to count as a plasmon. The lowest zero that is sharp, or has little loss, is the plasmon at 18.61 eV.", "Up to 8 eV, the mean ε₂ of the transitions between bands has a local peak of 31 at 1.3 eV. For light polarised across c, the ε₂ of the transitions between bands is already over 1 at 0.3 eV, the lowest energy that is looked at, so no onset is given. A clear window, in which it stays under 1 just above the plasmon, is looked for only where the plasmon lies under 5 eV.", "At 633 nm, by axis, ε is −3.9 + 21i across c and 18 + 19i along c. Depending on the polarisation, it reflects 58% across c and 49% along c, a contrast of 9 points.", "The absorption of a small sphere of it in water has no strong, clear peak between 0.5 and 5 eV, but rises to 49 μm² per μm³ by 5 eV. The sphere's plasmon needs ε₁ near −3.5 and a small ε₂.", "From 3.71 eV to 4.65 eV, ε₁ is negative for one polarisation and positive for another, and that is the widest of several such stretches. But to count as hyperbolic it has to be larger in size than ε₂ in both, and no such range is 0.05 eV wide. Within that stretch it comes nearest at 4.16 eV, where ε is −4.6 + 13i across c and 2.2 + 13i along c."]}, "run_times": {"this_property": ["r²SCAN single point with independent-particle optics (8 atoms, 432 k-points, 127 bands, k·p interpolation between the k-points): 3.3 min on 4 vCPUs (Intel Xeon)."]}}